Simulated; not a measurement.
{"material": "amorphous Si₆₁La₃₉ oxide", "nominal_atomic_percent": {"La": 13.9, "O": 64.35, "Si": 21.75}, "how_its_cells_were_made": "The learned potential PET-MAD-S 1.6 cooled 6 melts of about 101 atoms (starting temperature 3700 to 4300 K) at 81 to 96 K/ps, with its pressure corrected to DFT's, to 45% of their starting temperature, and then to 300 K in a few ps. VASP, in r²SCAN+rVV10 without spin, then relaxed each glass's atoms and volume at 0 K. Springs kept the hot anions from pairing. So fast a quench leaves more disorder than a real glass has, and the composition may really crystallise or unmix.", "cell": "Number 1 of 6. One cell's values scatter about the glass's.", "atoms_in_the_cell": {"La": 14, "O": 65, "Si": 22}, "structure": {"method": "A learned potential's quench, last relaxed in r²SCAN+rVV10 by our DFT code.", "cubic_cell_side_angstrom": 11.214, "positions_angstrom": {"La": [[6.35, 1.49, 3.07], [6.06, 8.98, 0.63], [11.14, 6.86, 0.6], [6.05, 1.37, 6.69], [9.67, 0.78, 5.73], [8.64, 7.72, 5.91], [2.69, 0.47, 8.78], [4.83, 9.12, 5.3], [9.38, 9.95, 8.76], [2.97, 1.2, 4.84], [3.22, 6.57, 2.3], [1.19, 9.16, 6.39], [2.19, 2.97, 1.23], [7.23, 1.55, 9.93]], "O": [[2.26, 5.42, 0.23], [7.77, 2.39, 5.2], [4.93, 2.86, 4.63], [4.01, 1.44, 2.23], [2.25, 9.43, 8.91], [2.91, 4.42, 8.99], [0.86, 6.03, 9.42], [2.51, 3.66, 4.44], [4.28, 8.68, 2.65], [8.09, 7.92, 8.29], [11.02, 10.56, 2.06], [0.47, 10.93, 4.7], [4.87, 8.97, 9.31], [6.87, 4.89, 5.27], [3.51, 8.12, 7.09], [6.17, 9.97, 7.12], [6.17, 3.05, 8.5], [7.49, 5.33, 8.52], [5.42, 5.08, 10.04], [11.0, 8.07, 8.08], [7.05, 4.51, 0.78], [10.77, 7.84, 4.96], [8.05, 0.81, 7.87], [9.34, 0.31, 0.27], [8.94, 2.77, 0.96], [6.46, 10.38, 2.41], [7.08, 10.14, 9.83], [1.09, 2.61, 8.95], [7.54, 8.82, 4.22], [10.38, 5.66, 7.24], [6.12, 7.25, 5.9], [3.07, 2.37, 7.25], [0.35, 1.84, 0.45], [0.71, 6.91, 2.66], [8.44, 0.14, 3.74], [9.77, 2.21, 9.81], [8.69, 9.4, 1.84], [0.74, 4.16, 2.53], [5.35, 6.68, 1.02], [10.18, 2.98, 7.34], [9.38, 4.59, 5.39], [2.29, 10.36, 2.93], [5.91, 1.03, 0.55], [10.32, 9.09, 11.08], [1.29, 1.48, 3.03], [4.4, 5.53, 4.77], [5.16, 5.16, 7.29], [4.05, 4.33, 2.48], [7.28, 6.86, 10.65], [11.06, 0.54, 8.08], [3.3, 7.0, 9.55], [5.24, 0.24, 4.78], [2.15, 7.68, 4.66], [9.66, 6.37, 9.66], [9.47, 5.45, 1.34], [2.92, 10.82, 6.44], [3.97, 10.41, 0.76], [2.27, 8.39, 1.02], [9.54, 9.85, 6.52], [3.37, 1.49, 10.87], [8.03, 3.88, 3.12], [0.06, 3.06, 5.09], [5.17, 0.38, 8.83], [1.16, 4.31, 6.98], [0.58, 5.44, 4.82]], "Si": [[8.1, 6.65, 9.24], [0.85, 11.16, 3.14], [5.88, 10.11, 8.69], [2.42, 5.7, 9.86], [5.63, 5.75, 5.85], [0.72, 7.0, 4.26], [3.44, 8.36, 8.66], [10.04, 1.83, 0.19], [9.89, 10.13, 1.01], [2.12, 3.48, 7.93], [6.22, 5.73, 0.08], [4.32, 0.82, 0.76], [0.92, 4.0, 4.08], [7.84, 9.97, 3.17], [6.0, 4.63, 8.57], [3.1, 9.47, 1.84], [8.06, 3.92, 4.78], [4.06, 4.08, 4.06], [10.78, 4.25, 6.34], [8.48, 4.25, 1.57], [10.81, 2.08, 8.53], [10.85, 6.54, 8.49]]}}, "density": {"method": "The volume that VASP's r²SCAN+rVV10 gave after the learned potential's quench.", "known_error": "It was 4% from the measured density (root mean square) in 45 oxide glasses and dense films.", "g_per_cm3": 4.24}, "thermal_conductivity": {"method": "Calculated by the harmonic theory of Allen and Feldman, in r²SCAN+rVV10 without spin, by our plane-wave PAW DFT code. That relaxed the cell's atoms again at its volume, to 0.003 eV/Å, and found its force constants by perturbation theory, at 500 eV and Γ. They were interpolated to 4×4×4 wavevectors, with the long-ranged forces of the Born charges. A mode's diffusivity sums its couplings to the others by the heat flux, and we gave that sum's delta function a Gaussian's standard deviation of 1.2 meV, which is four spacings of the lower half of the modes. The modes have Bose–Einstein statistics, and the structure is frozen at every temperature. Anharmonicity, the long free paths of sound waves, any electrons' heat and a film's interfaces are left out.", "known_error": "It usually reads low, and it failed its check on films. For about 55 bulk oxide glasses at room temperature, it gave a median 0.8 of the measured value, and 0.65 to 1.1 for eight in ten. About a quarter of those were measured as diffusivities, which we multiplied by our own heat capacities. For 19 oxide and nitride films the median was 0.8 too, but that range was 0.5 to 1.6, and it predicted the changes between one laboratory's films no better than assuming none. In–Zn and In–Ga–Zn oxides read 0.45 to 0.75, and no oxide of Hf or Zr could be checked. Other temperatures are nearly unchecked, and the cold values can be much lower still, as Si₃N₄'s was at 100 K.", "at_300_k_w_per_m_k": 0.698, "along_x_y_and_z_at_300_k_w_per_m_k": [0.696, 0.68, 0.719], "by_temperature_w_per_m_k": {"100 K": 0.375, "150 K": 0.502, "200 K": 0.59, "250 K": 0.652, "300 K": 0.698, "400 K": 0.76, "500 K": 0.797, "600 K": 0.821}}, "dielectric_response": {"method": "Perturbation theory in r²SCAN+rVV10 by our DFT code, on a shifted 2×2×2 mesh, with the ions' part from the harmonic modes at Γ. One soft mode can dominate that part in a cell.", "known_error": "These weren't themselves checked against measurements. In 356 oxide cells both constants were a median 2% above those of a method in VASP, whose static constant erred by about 25% against measured oxides. That one was 1.6 to 1.8 times too high for five of nine films with much La or Zr, and only 0.4 to 0.6 of the four highest measured constants, those of Nb₂O₅, SrTa₂O₆, LaLuO₃ and a bismuth borate.", "electronic_dielectric_constant": 3.08, "static_dielectric_constant": 12.5, "mean_born_charges_e": {"La": 3.94, "O": -1.97, "Si": 3.3}}, "run_times": ["r²SCAN+rVV10 relaxation, perturbation theory with a field and Allen–Feldman sums in our DFT code (101 atoms): 489 s on 16 vCPUs (AMD EPYC)."]}